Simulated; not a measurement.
{"formula": "MgZn4O5", "space_group": "P3m1", "property": "point defect", "of": {"defect": "Al on Zn's site", "site": ["Zn", "1b", "1/3", "2/3", 0.8992]}, "method": {"name": "r²SCAN supercell at one k-point, searched from several starting structures in PBEsol, corrected for its size, and set against HSE06's band edges", "program": "VASP 6.6.1, with our DFT code for the band edges and the permittivity, and pydefect 0.10.1 for the correction"}, "notes": ["Only the nearest neighbours are listed, so longer bonds may be left out.", "The remaining notes are on the crystal's structure and ground state.", "The gap of an oxide of Zn, Cd, In or tetravalent Sn in r²SCAN is often half the real one."], "caution": "Some of these results are doubtful; see the notes after them.", "values": {"stable_charges": null, "transition_levels": null, "formation_energy_with_fermi_level_at_valence_band_top_eV": null, "formation_energy_with_fermi_level_in_mid_gap_eV": null}, "structure": {"cell": {"a": 3.245, "c": 25.895}, "sites": [["Mg", "1a", 0, 0, 0], ["Mg", "1a", 0, 0, 0.1993], ["Zn", "1a", 0, 0, 0.3981], ["Zn", "1a", 0, 0, 0.5985], ["Zn", "1a", 0, 0, 0.799], ["Zn", "1b", "1/3", "2/3", 0.0984], ["Zn", "1b", "1/3", "2/3", 0.2978], ["Zn", "1b", "1/3", "2/3", 0.4983], ["Zn", "1b", "1/3", "2/3", 0.6988], ["Zn", "1b", "1/3", "2/3", 0.8992], ["O", "1a", 0, 0, 0.1229], ["O", "1a", 0, 0, 0.3215], ["O", "1a", 0, 0, 0.522], ["O", "1a", 0, 0, 0.7224], ["O", "1a", 0, 0, 0.9235], ["O", "1b", "1/3", "2/3", 0.0221], ["O", "1b", "1/3", "2/3", 0.2214], ["O", "1b", "1/3", "2/3", 0.4218], ["O", "1b", "1/3", "2/3", 0.6222], ["O", "1b", "1/3", "2/3", 0.8227]], "relaxed_in": "r²SCAN", "starting_structure": "a calculated one from the Materials Project"}, "ground_state": {"method": "r²SCAN", "program": "our DFT code", "energy_above_hull_meV_per_atom": 22, "magnetic_order": "none"}, "notes_on_the_results": {"notes": ["Charges from +1 to −1 were calculated, in a supercell of 180 atoms whose images lie 9.7 Å apart. There, at one mean-value k-point, away from Γ, VASP relaxed eleven defect structures with PBEsol, and then, with r²SCAN, the best at each charge that the defect held. A relaxation stops, often at its first step in the second functional, once it is predicted to gain under 4 meV more in the first or 8 meV in the second, and that gain is counted. One that runs out of steps may have up to 50 meV left. The size correction (after Kumagai and Oba) uses a static permittivity of 8.1 to 8.7 by axis. Of three sites it is on the one that is lowest at a charge of +1, by 0.10 and 0.10 eV in PBEsol. Its other charges were started only there, and on another site its levels may differ. Of the eight sites that Zn has, only three were calculated.", "The band edges are HSE06's, by our DFT code, 2.7 eV apart. Aligned by the mean electrostatic potential, HSE06's valence-band top lies 0.92 eV below r²SCAN's, and its conduction-band bottom 0.35 eV above r²SCAN's, whose gap is 1.45 eV with the supercell's settings. Unless it is said below, a deep level stays put while those edges move, so its depth changes by that edge's shift.", "The defect's levels aren't settled, since at a charge of −1 a run didn't finish or didn't settle.", "The study goes on without counting those runs of the defect, so none of the numbers below is settled. That leaves no calculated state at a charge of −1, though one there may be stable. It may lie far lower, so any formation energy below may be far too high, and any charge beyond those that were calculated is a guess. As the Fermi level rises through the gap, the defect's charge goes from +1 to 0. (+1/0) is shallow: no deeper state of its electron was found, and a hydrogen-like model with a calculated band mass of 0.27 free-electron masses binds it by roughly 0.054 eV.", "At a charge of +1, it has 4 O at 1.79 Å, where Zn had 4 O at 1.98 Å.", "Formation energy, not settled: −1.04 eV with the Fermi level in mid-gap (−2.40 eV at the valence-band top and 0.27 eV at the conduction-band bottom), under the conditions of growth that favour the defect most, with chemical potentials, counted from the elements at 0 K, of −3.59 eV for Al and 0.00 eV for Zn, in equilibrium with elemental Zn, solid ZnO from the Materials Project and solid ZnAl₂O₄ from the Materials Project. Where the energy is below zero, the defect would form until it had moved the Fermi level. These energies put the crystal 22 meV per atom above its competing phases of other formulas, which is within the functional's error, so it is taken as level with them, which narrows the chemical potentials' range or fixes them.", "At a charge of −1 at least one starting structure didn't settle, or rearranged the whole cell, and is left out. At a charge of −1 the extra electrons spread widely from each of the search's usual starting structures that settled in PBEsol, whose conduction band lies too low. So three distorted starting structures were relaxed again at a k-point where that band lies 0.95 eV higher. None gave a settled structure with those electrons localised in the gap. A DX centre isn't ruled out."], "on_the_method": {"known_error": "Twenty donors' levels were 0.15 eV from measured ones on average, but the seven deeper than 0.1 eV were 0.4 off and the worst 1.4; formation energies were 0.5 eV off for Schottky and Frenkel pairs, nearly all in halides, and a like calculation of neutral oxygen vacancies was 0.8 eV off."}}, "run_times": {"this_property": ["Our DFT code, r²SCAN single point (20 atoms, 49 k-points): 9 s on 4 vCPUs (AMD EPYC).", "Our DFT code, HSE06 single point (20 atoms, 144 k-points): 2.2 min on 16 vCPUs (AMD EPYC).", "Our DFT code, r²SCAN single point with band energies (20 atoms, 144 k-points, bands at 4 k-points): 19 s on 4 vCPUs (AMD EPYC).", "Our DFT code, r²SCAN DFPT Γ-point phonons, permittivity and Born charges with their ground state (20 atoms, 144 k-points, further k-points of its own for the field's response): 92 s on 16 vCPUs (AMD EPYC).", "pydefect, finite-size charge corrections, 9 runs: 2 to 5 s each on 4 vCPUs (Intel Xeon), summing to 27 s.", "Its runs, timed or not, include those on the perfect crystal, and any on an element, but not those behind its hull of competing phases."]}}